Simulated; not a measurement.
{"formula": "ZrNiP2", "space_group": "P4/nmm", "property": "phonon spectrum", "method": {"name": "harmonic phonons by finite displacements in r²SCAN", "program": "The DFT code for the forces and phonopy 4.13 for the interpolation, with our own scripts for the force constants and sums", "known_error": "In our tests on crystals that r²SCAN makes metals without moments, the entropy at 298 K was typically 2% from the measured one and at worst 13% too low (13 crystals), the highest optical frequency at Γ, without any longitudinal shift, typically 4% and at worst 14% (14), and the zone's boundary wasn't tested."}, "notes": ["The force constants are from frozen waves at 10 distinct wavevectors, on a superlattice that is at least 14 Å across.", "The electrons are smeared by 0.15 eV, which weakens any anomaly that comes from the Fermi surface.", "The sums over the modes are given whether or not the crystal survives to each temperature, and leave out anharmonicity, thermal expansion and the electrons' part.", "The k-points can move a metal's low modes far: in our tests a denser mesh raised one by half in one metal, and made a large imaginary one real in another.", "An instability that the Fermi surface causes between the calculated wavevectors could be missed, as could a weak one to a uniform strain.", "The Debye temperature is that of a Debye spectrum with the same mean frequency, and can lie far from the usual one, which rests on the sound waves.", "The dispersion's lines are in the reciprocal axes of the conventional cell, and run from Γ up to the wave that doubles the primitive cell. A point with * is interpolated, which is least sure for the lowest branches, and can make a real mode imaginary."], "structure": {"origin_choice": 2, "cell": {"a": 3.597, "c": 8.942}, "sites": [["Zr", "2c", 0.25, 0.25, 0.2695], ["Ni", "2a", 0.75, 0.25, 0], ["P", "2b", 0.75, 0.25, 0.5], ["P", "2c", 0.25, 0.25, 0.8469]], "relaxed_in": "r²SCAN", "starting_structure": "a calculated one from the Materials Project"}, "values": {"has_imaginary_modes": false, "highest_frequency_cm-1": 375, "optical_frequencies_at_gamma_cm-1": [96, 96, 133, 133, 142, 189, 191, 193, 193, 231, 231, 244, 244, 293, 322, 333, 336, 336, 352, 355, 355], "frequencies_at_zone_boundary_cm-1": {"Z": [53, 53, 77, 77, 109, 118, 135, 138, 138, 188, 188, 217, 237, 237, 245, 245, 302, 310, 337, 337, 340, 350, 354, 354], "A": [109, 109, 132, 132, 163, 163, 167, 167, 182, 182, 206, 206, 223, 223, 231, 231, 324, 324, 333, 333, 357, 357, 364, 364], "M": [110, 110, 123, 123, 168, 168, 170, 170, 181, 181, 211, 211, 223, 223, 232, 232, 326, 326, 333, 333, 356, 356, 364, 364], "R": [124, 124, 139, 139, 158, 158, 178, 178, 193, 193, 197, 197, 237, 237, 275, 275, 312, 312, 330, 330, 339, 339, 375, 375], "X": [129, 129, 137, 137, 157, 157, 177, 177, 185, 185, 199, 199, 240, 240, 279, 279, 312, 312, 329, 329, 339, 339, 375, 375]}, "dispersion_cm-1": {"(ζ, 0, 0)": {"ζ = 0": [0, 0, 0, 96, 96, 133, 133, 142, 189, 191, 193, 193, 231, 231, 244, 244, 293, 323, 333, 336, 336, 352, 355, 355], "ζ = 1/8*": [40, 44, 75, 100, 117, 128, 136, 150, 182, 184, 198, 212, 220, 232, 239, 247, 296, 321, 329, 336, 341, 351, 353, 359], "ζ = 1/4*": [83, 87, 112, 127, 134, 140, 146, 159, 181, 187, 203, 214, 224, 230, 237, 263, 304, 320, 323, 337, 342, 349, 359, 366], "ζ = 3/8*": [120, 121, 129, 129, 142, 159, 160, 173, 191, 193, 195, 209, 229, 235, 263, 277, 310, 316, 323, 335, 337, 343, 370, 372], "ζ = 1/2": [129, 129, 137, 137, 157, 157, 177, 177, 185, 185, 199, 199, 240, 240, 279, 279, 312, 312, 329, 329, 339, 339, 375, 375]}, "(ζ, ζ, 0)": {"ζ = 0": [0, 0, 0, 96, 96, 133, 133, 142, 189, 191, 193, 193, 231, 231, 244, 244, 293, 323, 333, 336, 336, 352, 355, 355], "ζ = 1/8*": [60, 61, 100, 119, 121, 126, 138, 155, 173, 185, 198, 224, 224, 226, 232, 254, 299, 321, 327, 337, 345, 350, 352, 361], "ζ = 1/4": [107, 115, 126, 141, 147, 156, 160, 165, 168, 195, 201, 204, 220, 233, 256, 270, 310, 322, 324, 332, 350, 353, 358, 366], "ζ = 3/8*": [125, 125, 130, 136, 150, 170, 173, 174, 177, 186, 204, 210, 215, 236, 247, 249, 322, 327, 327, 332, 354, 360, 361, 364], "ζ = 1/2": [110, 110, 123, 123, 168, 168, 170, 170, 181, 181, 211, 211, 223, 223, 232, 232, 326, 326, 333, 333, 356, 356, 364, 364]}, "(0, 0, ζ)": {"ζ = 0": [0, 0, 0, 96, 96, 133, 133, 142, 189, 191, 193, 193, 231, 231, 244, 244, 293, 323, 333, 336, 336, 352, 355, 355], "ζ = 1/8*": [17, 17, 30, 94, 94, 134, 134, 141, 175, 192, 192, 202, 232, 232, 244, 244, 294, 321, 334, 336, 336, 351, 355, 355], "ζ = 1/4*": [32, 32, 60, 89, 89, 135, 135, 138, 157, 191, 191, 210, 234, 234, 244, 244, 296, 317, 336, 336, 337, 351, 354, 354], "ζ = 3/8*": [46, 46, 82, 82, 87, 136, 137, 137, 137, 189, 189, 215, 236, 236, 245, 245, 300, 313, 337, 337, 339, 350, 354, 354], "ζ = 1/2": [53, 53, 77, 77, 109, 118, 135, 138, 138, 188, 188, 217, 237, 237, 245, 245, 302, 310, 337, 337, 340, 350, 354, 354]}}, "density_of_states": {"bin_width_cm-1": 20, "percent_of_modes": [0, 0, 0, 1, 2, 5, 11, 7, 9, 10, 7, 9, 3, 4, 0, 6, 11, 9, 7]}, "mean_frequency_cm-1": 232, "mean_frequency_by_element_cm-1": {"Zr": 166, "Ni": 195, "P": 282}, "debye_temperature_of_the_mean_frequency_K": 444, "widest_gap_cm-1": 13, "branch_groups": [{"branches": 16, "range_cm-1": [0, 280], "kinetic_energy_percent": {"Zr": 36, "P": 33, "Ni": 31}}, {"branches": 8, "range_cm-1": [293, 375], "kinetic_energy_percent": {"P": 84, "Ni": 13}}], "zero_point_energy_meV_per_atom": 43.1, "vibrational_free_energy_meV_per_atom": {"50 K": 43, "100 K": 41, "200 K": 29, "298 K": 7, "600 K": -102, "1000 K": -304}, "vibrational_entropy_J_per_K_mol_atoms": {"50 K": 1.2, "100 K": 6.2, "200 K": 17.2, "298 K": 25.6, "600 K": 42.0, "1000 K": 54.5}, "isochoric_heat_capacity_J_per_K_mol_atoms": {"50 K": 3.5, "100 K": 11.5, "200 K": 19.6, "298 K": 22.3, "600 K": 24.2, "1000 K": 24.7}, "isochoric_specific_heat_at_298_K_J_per_g_K": 0.42, "mean_on_site_force_constant_N_per_m": {"Zr": 165, "Ni": 150, "P": 156}, "rms_displacement_along_one_axis_at_298_K_Å": {"Zr": 0.065, "Ni": 0.072, "P": 0.071}, "rms_displacement_along_one_axis_at_0_K_Å": {"Zr": 0.035, "Ni": 0.041, "P": 0.047}, "rms_displacement_by_axis_at_298_K_Å": {"Zr": {"c": 0.063, "perpendicular to c": 0.066}, "Ni": {"c": 0.083, "perpendicular to c": 0.067}, "P": {"c": 0.067, "perpendicular to c": 0.073}}}, "ground_state": {"method": "r²SCAN", "program": "dft", "energy_above_hull_meV_per_atom": 25, "magnetic_order": "none"}, "notes_on_the_results": {"notes": ["The zone's boundary is listed only where a wave doubles the cell. The softest mode there has 45% of its kinetic energy on Zr, 36% on Ni and 19% on P, and moves the atoms mostly perpendicular to c."]}, "run_times": {"this_property": ["r²SCAN single point (8 atoms, 1,024 k-points): 20 s on 4 vCPUs (AMD EPYC).", "r²SCAN single point, 45 runs: from 25 s (8 atoms, 1,024 k-points) to 2.5 min (32 atoms, 256 k-points) on 16 vCPUs, summing to 60 min.", "phonopy, phonon spectrum and thermal properties from given force constants (8 atoms): 2 s on 4 vCPUs (AMD EPYC).", "phonopy, phonon density of states from given force constants (8 atoms): 2 s on 4 vCPUs (AMD EPYC).", "phonopy, phonon dispersion from given force constants (8 atoms): 2 s on 4 vCPUs (AMD EPYC).", "Together these used 16 vCPU-hours."]}}